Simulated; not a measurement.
{"formula": "LiCrV(PO4)2F2", "space_group": "P1", "property": "effective masses", "method": {"name": "r²SCAN+U without spin–orbit coupling or phonons, as the bare bands' conductivity masses, averaged over each edge's carriers at 300 K", "program": "The DFT code and BoltzTraP2 26.3.1"}, "notes": ["A carrier's mass is the harmonic mean over directions.", "The distance to the next band is the least at one k-point, among the states within 0.1 eV of the edge.", "A density-of-states mass is that of one band with both spins which would hold as many carriers.", "The moments are held in their order, which a real crystal may have lost at 300 K. Another order, even of nearly the same energy, can halve or double a heavy mass.", "Values are capped at 50 mₑ. A heavier mass is only rough, and the interpolation's noise can make it far too light.", "These masses can depend strongly on the U, and with the same U two codes differed by a quarter in one of our tests. Real carriers in such a crystal may hop as small polarons, which are left out.", "Coordinates of k are in the reciprocal axes of the conventional cell.", "The remaining notes are on the crystal's structure and ground state.", "In our tests on oxides, the gap in r²SCAN with a U missed measured ones by 0.5 eV on average, and was about as often too wide as too narrow.", "r²SCAN+U can choose the wrong magnetic order, or give one to a crystal that really has none."], "caution": "Some of these results are doubtful; see the notes after them.", "structure": {"cell": {"a": 5.075, "b": 5.255, "c": 7.207, "alpha": 109.87, "beta": 106.32, "gamma": 97.27}, "sites": [["Li", "1a", 0, 0, 0], ["Cr", "1a", 0.5714, 0.9316, 0.3222], ["V", "1a", 0.0648, 0.4271, 0.8131], ["P", "1a", 0.4994, 0.5536, 0.575], ["P", "1a", 0.63, 0.3127, 0.0639], ["O", "1a", 0.3073, 0.2223, 0.9442], ["O", "1a", 0.328, 0.5567, 0.7274], ["O", "1a", 0.419, 0.259, 0.41], ["O", "1a", 0.4214, 0.7675, 0.4876], ["O", "1a", 0.7226, 0.0983, 0.1525], ["O", "1a", 0.724, 0.6106, 0.2233], ["O", "1a", 0.7922, 0.2859, 0.905], ["O", "1a", 0.8138, 0.6456, 0.7213], ["F", "1a", 0.2119, 0.7552, 0.081], ["F", "1a", 0.9208, 0.109, 0.5567]], "relaxed_in": "r²SCAN+U (U = 1 eV on Cr and 1 eV on V)", "starting_structure": "a calculated one from the Materials Project"}, "values": {"electron_mass_mₑ": 5.4, "electron_masses_by_direction_mₑ": {"at 4° from a": 2.0, "at 16° from [01−1]": 27, "at 20° from [111]": "over 50"}, "electron_density_of_states_mass_mₑ": 5.7, "effective_density_of_conduction_states_at_300_K_per_cm3": 3.4e+20, "conduction_bottom_at": "zone-boundary point k = (0, 0.5, −0.5)", "distance_to_the_next_conduction_band_of_its_spin_eV": 0.02, "distance_to_the_conduction_bottom_of_the_other_spin_eV": 0.87, "hole_mass_mₑ": 2.6, "hole_masses_by_direction_mₑ": {"at 30° from [1−1−1]": 1.6, "at 6° from [11−1]": 2.1, "at 24° from the normal to the bc plane": 30}, "hole_density_of_states_mass_mₑ": 2.5, "effective_density_of_valence_states_at_300_K_per_cm3": 9.7e+19, "valence_top_at": "zone-boundary point k = (0, 0.5, 0)", "distance_to_the_next_valence_band_of_its_spin_eV": 0.28, "distance_to_the_valence_top_of_the_other_spin_eV": 1.05}, "ground_state": {"method": "r²SCAN+U", "program": "dft", "energy_above_hull_meV_per_atom": 5, "magnetic_order": "ferromagnetic"}, "notes_on_the_results": {"notes": ["Electrons, whose edge lies at the zone-boundary point k = (0, 0.5, −0.5): 1.96 mₑ at 4° from a, 26.6 at 16° from [01−1] and 120 at 20° from [111], with a harmonic mean of 5.39. Their density-of-states mass, that of one band with both spins which would hold as many carriers as all their valleys do, is 5.71 mₑ. At the edge's own wavevector, the next band of its spin lies 0.12 eV higher. Among the states within 0.1 eV of the edge, that vertical distance falls to about 0.02 eV. The other spin's edge lies about 0.87 eV higher.", "The gap of these bands, 1.13 eV, is well under HSE06's, 2.51, but HSE06 can overstate the gaps of such compounds, so either may be the nearer."], "on_the_method": {"known_error": "We have no test on magnets or on bands as narrow as its electrons', whose masses depend strongly on the functional and the U, and whose real carriers often hop as small polarons."}}, "run_times": {"this_property": ["r²SCAN+U single point with band energies, 5 runs (15 atoms, 320 k-points, spin-polarised): from 41 s (bands at 320 k-points) to 95 s (bands at 166 k-points) on 16 vCPUs, summing to 5.2 min.", "BoltzTraP2, band interpolation and Boltzmann transport (15 atoms, 4 bands, 707 irreducible k-points): 11 s on 4 vCPUs (AMD EPYC).", "Together these used 84 vCPU-minutes."]}}